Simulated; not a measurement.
{"formula": "MgGa2O4", "space_group": "P4_122", "property": "Seebeck coefficient against doping and temperature", "of": {"carriers": "holes"}, "method": {"name": "Boltzmann equation at a constant relaxation time, on r²SCAN's bands with spin–orbit coupling", "program": "The DFT code and BoltzTraP2 26.3.1", "known_error": "In our only tests with gaps over 1 eV in r²SCAN, on three oxides and TiCoSb, whose gaps reach 2.2 eV, it fell short of all 14 measured coefficients, typically by a third. Our checks add no k-points between the lines that a note describes, so a value can occasionally be off by several times what they show, above all where many bands cross near an edge, as in a supercell."}, "notes": ["Each mass is that of one parabolic band with as many holes and the same conductivity or Seebeck coefficient.", "The values without an axis are for grains of all orientations side by side.", "While one sign of carrier conducts, the coefficient depends on how the relaxation time changes with energy, and not on its length. The second set of values has scattering in proportion to the density of states, which in doped crystals missed measurements by more, nearly always falling short, and sometimes had the wrong sign.", "Doping only moves the Fermi level in the static crystal's bands, which is crude at 10²¹ per cm³. Phonon drag and polarons are left out, and whether the crystal can be so doped or so heated isn't calculated.", "The remaining notes are on the crystal's structure and ground state.", "The gap in r²SCAN is typically 20 to 30% too narrow, by our tests."], "caution": "Some of these results are doubtful; see the notes after them.", "structure": {"cell": {"a": 5.849, "c": 8.264}, "sites": [["Mg", "4a", 0, 0.2448, 0], ["Ga", "4b", 0.5, 0.2427, 0], ["Ga", "4c", 0.2533, 0.2533, 0.375], ["O", "8d", 0.0106, 0.2579, 0.751], ["O", "8d", 0.258, 0.4865, 0.9899]], "relaxed_in": "r²SCAN", "starting_structure": "a calculated one from the Open Quantum Materials Database"}, "values": {"net_doping_per_cm3": [1e+18, 1e+19, 1e+20, 1e+21], "seebeck_coefficient_microvolt_per_K": {"300 K": [691, 493, 300, 142], "600 K": [812, 613, 416, 228], "900 K": [869, 671, 473, 278]}, "seebeck_coefficient_with_scattering_by_density_of_states_microvolt_per_K": {"300 K": [610, 412, 217, 45], "600 K": [720, 521, 324, 136], "900 K": [788, 590, 392, 200]}, "seebeck_coefficient_by_axis_microvolt_per_K": {"a": {"300 K": [681, 483, 289, 127], "600 K": [797, 599, 402, 214], "900 K": [860, 661, 463, 270]}, "c": {"300 K": [741, 543, 353, 200], "600 K": [855, 657, 459, 265], "900 K": [893, 695, 497, 299]}}, "conductivity_over_relaxation_time_1e18_per_ohm_m_s": {"300 K": [0.014, 0.14, 1.4, 11], "600 K": [0.0084, 0.084, 0.83, 7.5], "900 K": [0.0059, 0.059, 0.59, 5.6]}, "conductivity_over_relaxation_time_by_axis_1e18_per_ohm_m_s": {"a": {"300 K": [0.018, 0.18, 1.7, 13], "600 K": [0.0094, 0.094, 0.93, 8.1], "900 K": [0.0063, 0.063, 0.62, 5.8]}, "c": {"300 K": [0.007, 0.07, 0.7, 7.2], "600 K": [0.0063, 0.063, 0.63, 6.2], "900 K": [0.0052, 0.052, 0.52, 5.1]}}, "fermi_level_below_the_valence_band_top_eV": {"300 K": [-0.14, -0.08, -0.02, 0.06], "600 K": [-0.36, -0.24, -0.12, 0.0], "900 K": [-0.61, -0.43, -0.25, -0.07]}, "conductivity_mass_in_electron_masses": {"300 K": [2.0, 2.0, 2.0, 2.5], "600 K": [3.4, 3.4, 3.4, 3.8], "900 K": [4.8, 4.8, 4.8, 5.1]}, "seebeck_mass_in_electron_masses": {"300 K": [4.6, 4.6, 4.7, 5.7], "600 K": [5.9, 5.9, 5.9, 6.1], "900 K": [6.1, 6.1, 6.1, 6.2]}, "highest_power_factor_over_relaxation_time_1e10_W_per_m_K2_s": {"300 K": 23, "600 K": 39, "900 K": 43}, "doping_at_that_power_factor_per_cm3": {"300 K": 1e+21, "600 K": 1e+21, "900 K": 1e+21}, "seebeck_coefficient_at_that_power_factor_microvolt_per_K": {"300 K": 142, "600 K": 228, "900 K": 278}, "gap_of_these_bands_eV": 3.68}, "ground_state": {"method": "r²SCAN", "program": "dft", "energy_above_hull_meV_per_atom": 0, "magnetic_order": "none"}, "notes_on_the_results": {"notes": ["The bands have a gap of 3.68 eV, against a gap of 3.68 eV without spin–orbit coupling.", "Within 0.3 eV of their top, the valence bands have maxima at X (2 valleys), at Γ (one valley, in one spin–orbit branch, 0.15 eV lower), at R (2 valleys, shared by 2 bands, 0.17 eV lower), at Γ (one valley, shared by 3 bands, 0.20 eV lower) and further off at other points. Valleys with a barrier of under 15 meV between them count as one. Where the coupling parts the spins, a valley that is named for a point may lie beside it. Where two bands cross, the interpolation can make the crossing look like a valley.", "The sums count the calculated bands' states within 1.2 eV of the band edges, with BoltzTraP2's limit on the Fermi function's argument (fd._FD_XMAX) set to 60. For the second set, our script finds the mean squared velocity at each energy in bins of 0.005 meV, on up to eight randomly shifted k-meshes.", "BoltzTraP2 interpolated the bands from 369 k-points that symmetry leaves distinct, and misses further points near the edges by about 2 meV. The crystal's lattice planes lie up to 8.3 Å apart, so each k-point near a band edge was put on a line of 12 across the zone, at right angles to those planes. As a check, the sums were repeated with lines of half as many, and with a Fourier series that is smoother from one line to the next, each time with other random shifts. That changes the given tables of Seebeck coefficients and conductivities by 4% or less, with a coefficient's size taken as at least 86 μV/K and at most 500.", "The highest power factor is sought among the dopings of 10¹⁷ to 10²¹ per cm³ that give the coefficient the carriers' own sign, and leave the Fermi level within 0.5 eV of the gap. At 300, 600 and 900 K it is still rising at one of those limits."]}, "run_times": {"this_property": ["r²SCAN+SOC single point with band energies, 3 runs (28 atoms, 36 k-points): from 39 s (bands at 24 k-points) to 1.7 min (bands at 117 k-points) on 16 vCPUs (AMD EPYC), summing to 3.0 min.", "r²SCAN+SOC single point with band energies, 2 runs (28 atoms, 36 k-points): 3.2 min (bands at 112 k-points) and 4.3 min (bands at 113 k-points) on 16 vCPUs (Intel Xeon).", "BoltzTraP2, band interpolation and Boltzmann transport, 3 runs (28 atoms, 40 bands): from 43 s (244 irreducible k-points) to 53 s (369 irreducible k-points) on 4 vCPUs (Intel Xeon), summing to 2.4 min.", "BoltzTraP2, band interpolation and search for valleys (28 atoms, 40 bands, 150 irreducible k-points): 3 s on 4 vCPUs (Intel Xeon).", "Together these used 3.0 vCPU-hours."]}}